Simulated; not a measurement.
{"formula": "NaBaP", "space_group": "P-62m", "property": "orbital make-up of the electronic states", "method": {"name": "r²SCAN+rVV10, with Löwdin's projections of the states", "program": "our DFT code", "known_error": "In our tests on 61 crystals, our DFT code and VASP agreed within 0.05 eV on a centre and 1 point on a share nine times in ten, but another choice of orbitals often changes a share by 10 to 60% of itself, and typically moves a centre by 0.1 eV, or by 0.3 for an early metal's d and 0.7 for a metal's p."}, "notes": ["Our DFT code projects the states on free atoms' orbitals, made orthogonal by Löwdin's method, and our own script averages over energy, so counts and shares are approximate.", "A shell's centre is the mean energy of the middle 80% of its filled states, over all its element's atoms, and its marks are the means around their 10% and 90% points. Its count includes its share of the bonds, so a formally empty shell has one too.", "Energies are from the valence-band top, and states are counted down to −17 eV. A shell may have gaps between its marks, so its centre is a mean and needn't be a level. Weight in a distant band can pull a mark far out, and the centre too.", "The shares of the highest filled and the lowest empty state are means over any states that are degenerate with them. Those within 0.3 eV can differ, since a flatter band nearby can outweigh that state.", "The rest of the states lies in shells that aren't named, such as most elements' outer s, or in no orbital, as between the atoms. Most metals' empty p shells aren't projected on, so their neighbours' counts and shares take in part of that weight.", "The empty d shell of Ba is projected on for the shares, and not for the counts.", "The d shell of Ba is wide enough to take in part of the neighbours' states, so its weight in the filled states can be too high.", "These states are calculated without spin–orbit coupling, which would split Ba 5p.", "The remaining notes are on the crystal's structure and ground state.", "The gap in r²SCAN+rVV10 is typically 20 to 30% too narrow, by our tests."], "values": {"filled_shells": {"Ba 5p": {"electrons_per_atom": 6.0, "centre_eV": -13.15, "lower_mark_eV": -13.4, "upper_mark_eV": -12.7}, "P 3p": {"electrons_per_atom": 4.9, "centre_eV": -1.06, "lower_mark_eV": -1.9, "upper_mark_eV": -0.5}}, "shares_within_0.3_eV_of_the_valence_band_top_percent": {"P 3p": 82, "Ba 5d": 12, "the rest": 6}, "shares_within_0.3_eV_of_the_conduction_band_bottom_percent": {"Ba 5d": 86, "P 3p": 4, "the rest": 10}, "shares_of_the_highest_filled_state_percent": {"P 3p": 90, "Ba 5d": 5, "the rest": 5}, "shares_of_the_lowest_empty_state_percent": {"Ba 5d": 84, "the rest": 16}}, "structure": {"cell": {"a": 7.902, "c": 4.67}, "sites": [["Na", "3f", 0.2417, 0, 0], ["Ba", "3g", 0.5859, 0, 0.5], ["P", "1b", 0, 0, 0.5], ["P", "2c", "1/3", "2/3", 0]], "relaxed_in": "r²SCAN+rVV10", "starting_structure": "a measured one from the Crystallography Open Database"}, "ground_state": {"method": "r²SCAN+rVV10", "program": "our DFT code", "energy_above_hull_meV_per_atom": 0, "magnetic_order": "none"}, "notes_on_the_results": {"notes": ["The highest energy at which Ba 5p holds most of the states is −12.82 eV, and the next band begins 3.85 eV above that."]}, "run_times": {"this_property": ["Our DFT code, r²SCAN+rVV10 single point with density of states, 2 runs (9 atoms, 96 k-points, 768-point k-mesh for the density of states): 16 to 18 s each on 16 vCPUs (AMD EPYC).", "Of these, the runs added for the analysis of the shells (methods run: r²SCAN+rVV10) used 4.3 vCPU-minutes.", "Of these, the runs added for the analysis of the band edges (methods run: r²SCAN+rVV10) used 4.8 vCPU-minutes.", "A calculation may also rest on runs that weren't added for it."]}}